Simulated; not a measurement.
{"formula": "K3Nb2AsSe11", "space_group": "Cc", "property": "relaxed structure and ground state", "method": {"name": "optB88-vdW", "program": "VASP 6.6.1", "in_general": "The crystal is relaxed with density functional theory in VASP, a plane-wave PAW code, using optB88-vdW, a nonlocal van der Waals functional, with spin. DFT starts from a learned potential's guess (PET-MAD or PET-OMat) where that lies near the starting structure, and from the starting structure too where the guess goes far. A few collinear magnetic orders are tried wherever a moment survives, and the relaxation keeps the starting symmetry unless such an order lowers it. All this is at 0 K, for perfectly ordered crystals, without zero-point energy, spin–orbit coupling or a Hubbard U. VASP gives the energies, forces and stresses, and our own optimiser moves the atoms and the cell, with the stress corrected for the finite cutoff."}, "structure": {"cell": {"a": 14.992, "b": 12.953, "c": 9.947, "beta": 100.31}, "sites": [["K", "4a", 0, 0.071, 0], ["K", "4a", 0.1192, 0.4175, 0.754], ["K", "4a", 0.2447, 0.0736, 0.6617], ["Nb", "4a", 0.2004, 0.2261, 0.2684], ["Nb", "4a", 0.3851, 0.2938, 0.0821], ["As", "4a", 0.4636, 0.1524, 0.8076], ["Se", "4a", 0.04, 0.1711, 0.6664], ["Se", "4a", 0.0878, 0.3133, 0.0702], ["Se", "4a", 0.1196, 0.3502, 0.4258], ["Se", "4a", 0.1256, 0.0757, 0.3288], ["Se", "4a", 0.2052, 0.2016, 0.0053], ["Se", "4a", 0.2995, 0.4676, 0.0226], ["Se", "4a", 0.3095, 0.4053, 0.2515], ["Se", "4a", 0.3329, 0.2455, 0.4822], ["Se", "4a", 0.3706, 0.1533, 0.2874], ["Se", "4a", 0.394, 0.3206, 0.8194], ["Se", "4a", 0.3924, 0.0927, 0.0026]], "relaxed_in": "optB88-vdW", "starting_structure": "a measured one from the Crystallography Open Database", "before_relaxation": {"space_group": "Cc", "cell": {"a": 14.944, "b": 12.916, "c": 9.945, "beta": 100.48}, "sites": [["K", "4a", 0, 0.0692, 0], ["K", "4a", 0.1208, 0.4221, 0.7505], ["K", "4a", 0.2489, 0.078, 0.6702], ["Nb", "4a", 0.2021, 0.2239, 0.2709], ["Nb", "4a", 0.3884, 0.2899, 0.0876], ["As", "4a", 0.4673, 0.15, 0.8173], ["Se", "4a", 0.0402, 0.171, 0.6713], ["Se", "4a", 0.091, 0.3084, 0.0701], ["Se", "4a", 0.1225, 0.3463, 0.427], ["Se", "4a", 0.1291, 0.0753, 0.3299], ["Se", "4a", 0.2063, 0.2005, 0.0109], ["Se", "4a", 0.3021, 0.4624, 0.0239], ["Se", "4a", 0.3104, 0.4042, 0.2477], ["Se", "4a", 0.3349, 0.2446, 0.4818], ["Se", "4a", 0.3718, 0.1534, 0.2936], ["Se", "4a", 0.3966, 0.3143, 0.8261], ["Se", "4a", 0.4023, 0.0913, 0.0114]]}}, "values": {"volume_Å3_per_atom": 27.95, "density_g_per_cm3": 4.36, "formation_energy_eV_per_atom": -0.766, "band_gap_eV": 1.08, "least_direct_gap_eV": 1.15, "magnetic_order": "none"}, "measured": ["Measured at an unlisted temperature: a = 14.944 Å, b = 12.916 Å, c = 9.945 Å and β = 100.48° (Do and Kanatzidis, Journal of Alloys and Compounds 381, 41, 2004; COD 1536467). The relaxed volume is 0.7% larger. In the measured cell, the relaxed fractional coordinates put every atom within 0.12 Å of its measured place. One Se atom's nearest Se in the measured crystal lies at 2.37 Å, and in the relaxed one those two lie 2.45 Å apart. Either the calculation or the measurement may be at fault, since published coordinates are often much less sure than the cell."], "notes_on_the_results": {"notes": ["Relaxed K₃Nb₂AsSe₁₁: space group Cc, 34 atoms in the primitive cell, 27.95 Å³ per atom, 4.36 g/cm³", "Neighbours: K1 has 11 Se at 3.33 to 4.05 Å [1 more Se at 4.42 Å]. K2 has 10 Se at 3.38 to 3.93 Å and 1 As at 3.93 Å [2 more Se at 4.13 to 4.24 Å]. K3 has 9 Se at 3.28 to 3.94 Å and 1 As at 3.50 Å [1 more Se at 4.06 Å]. Nb1 and Nb2 have 7 Se at 2.37 to 2.92 Å [distorted NbSe₇ pentagonal bipyramid]. As has 3 Se (1 at 2.42, 1 at 2.43 and 1 at 2.50 Å) and 2 K at 3.50 and 3.93 Å. Se1 and Se4 have 1 Nb at 2.37 to 2.38 Å and 4 K at 3.28 to 3.71 Å. Se2 has 1 Se at 2.45 Å, 1 Nb at 2.61 Å (Se–Se–Nb 63°) and 3 K (1 at 3.43, 1 at 3.53 and 1 at 3.93 Å). Se3 has 1 As at 2.42 Å, 1 Nb at 2.68 Å (As–Se–Nb 102°) and 2 K at 3.38 and 3.46 Å. Se5 has 1 Se at 2.45 Å, 2 Nb at 2.65 and 2.92 Å and 4 K at 3.50 to 3.94 Å. Se6 and Se8 have 1 Se at 2.40 to 2.43 Å, 1 Nb at 2.61 to 2.65 Å (Se–Se–Nb 63 to 64°) and 2 K at 3.28 to 3.50 Å. Se7 and Se9 have 1 Se at 2.40 to 2.43 Å, 2 Nb at 2.63 to 2.86 Å and 2 K at 3.44 to 3.91 Å. Se10 and Se11 have 1 As at 2.43 to 2.50 Å, 1 Nb at 2.66 to 2.73 Å (As–Se–Nb 89 to 92°) and 3 K at 3.65 to 4.06 Å. The shortest Nb–Nb distance is 3.70 Å.", "Formation energy: −0.766 eV per atom, from bcc K (space group Im-3m), bcc Nb (space group Im-3m), grey As (space group R-3m) and trigonal Se (space group P3_121).", "Magnetism: no moments survive from a start with parallel spins.", "Band gap (optB88-vdW): 1.08 eV, indirect, from a point near k = (0, 0.6, 0) to a point near k = (0.87, 0.07, −0.53). The least direct gap is 1.15 eV, at a point near k = (0.78, 0.07, −0.57). Here k is in the reciprocal axes of the conventional cell."]}, "run_times": {"this_calculation": ["The learned potential PET-MAD, first guess at the structure, which DFT may not use (34 atoms): 11 s on 4 vCPUs (AMD EPYC).", "VASP, optB88-vdW single point, 2 runs (34 atoms): 3.3 min (9 k-points, spin-polarised, light settings) and 6.0 min (24 k-points) on 32 vCPUs (AMD EPYC).", "The learned potential PET-OMat, finite-difference Hessian to precondition DFT's relaxation (34 atoms): 23 s on 4 vCPUs (AMD EPYC).", "VASP, optB88-vdW relaxation (34 atoms, 9 k-points, 5 steps): 11 min on 32 vCPUs (AMD EPYC).", "VASP, optB88-vdW single point with band energies (34 atoms, 12 k-points, bands at 131 k-points): 27 min on 32 vCPUs (AMD EPYC).", "Together these used 26 vCPU-hours."]}}